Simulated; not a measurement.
{"formula": "ZrPtSb", "space_group": "Pnma", "property": "optical response and colour of a metal", "method": {"name": "r²SCAN", "program": "dft", "known_error": "In our tests on 21 metals, its reflectance near 633 nm missed the measured one by 4 percentage points in the median, but by 19 to 28 in copper, TiN and AuAl₂, and in an earlier test by 38 in VN."}, "notes": ["The spectrum is that of independent particles, without local fields or spin–orbit coupling. The free electrons' damping isn't calculated, but taken as 0.1 eV. The transitions between bands are smeared by 0.1 eV, and their lifetimes, which would smooth peaks and dips, are left out.", "A reflectance is a flat surface's at normal incidence, and the colour is that of its mirror reflection in daylight. They and ε are means over polarisations. The film is free-standing and has that mean ε, and the sunlight is AM1.5G. The sphere is far smaller than the wavelength, and a value for a range is a mean over photon energy.", "The lowest plasmon is taken as the first energy at which ε₁ rises through zero with an ε₂ under 2, or under 5 if that zero is sharp. The strongest peak of energy loss can lie far higher. Over 8 eV ε₁ often grazes zero, so the plasmon can be many eV wide, and another zero could have counted. Its energy hasn't been tested against measurement."], "values": {"unscreened_plasma_energy_of_free_electrons_eV": 3.33, "least_unscreened_plasma_energy_over_polarisations_eV": 3.22, "polarisation_of_plasmon_and_onset": "none, as they are those of the mean ε", "lowest_plasmon_eV": 17.43, "interband_onset_eV": null, "reflectance_percent": {"450 nm": 49, "550 nm": 50, "633 nm": 50, "650 nm": 51}, "permittivity_at_633_nm": {"ε1": 5.0, "ε2": 21}, "interband_ε2": {"0.5 eV": 37, "0.75 eV": 28, "1 eV": 22, "1.25 eV": 22, "1.5 eV": 24, "2 eV": 20, "3 eV": 15, "5 eV": 9.4}, "colour_CIELAB": {"L*": 76, "a*": 0, "b*": 1, "C*": 2}, "sunlight_absorbed_by_an_opaque_piece_percent": 48, "daylight_through_a_10_nm_film_percent": 23, "width_of_hyperbolic_range_eV": 0.0, "absorption_of_a_small_sphere_in_water_um2_per_um3": {"400 to 700 nm": 13, "700 to 1350 nm": 4.9}, "mean_interband_ε2_from_800_to_2500_nm": 25}, "structure": {"cell": {"a": 6.9, "b": 4.038, "c": 8.675}, "sites": [["Zr", "4c", -0.0016, 0.25, 0.1636], ["Pt", "4c", 0.2085, 0.25, 0.6084], ["Sb", "4c", 0.3158, 0.25, 0.9034]], "relaxed_in": "r²SCAN", "starting_structure": "a calculated one from the Alexandria database"}, "ground_state": {"method": "r²SCAN", "program": "dft", "energy_above_hull_meV_per_atom": 184, "magnetic_order": "none"}, "notes_on_the_results": {"notes": ["The free electrons' plasma energy is 3.33 eV (3.5 along a, 3.2 along b and 3.3 along c). The mean ε₁ first rises through zero at 0.85 eV, but with an ε₂ of 26 that is too damped to count as a plasmon. The lowest zero that is sharp, or has little loss, is the plasmon at 17.43 eV.", "The mean ε₂ of the transitions between bands is already over 1 at 0.3 eV, the lowest energy that is looked at, so no onset is given. A clear window, in which it stays under 1 just above the plasmon, is looked for only where the plasmon lies under 5 eV.", "At 633 nm, by axis, ε is 6.6 + 16i along a, 6.1 + 21i along b and 2.3 + 25i along c. Depending on the polarisation, it reflects 45% along a, 51% along b and 56% along c, a contrast of 11 points.", "The absorption of a small sphere of it in water has no strong, clear peak between 0.5 and 5 eV, but rises to 52 μm² per μm³ by 5 eV. The sphere's plasmon needs ε₁ near −3.5 and a small ε₂.", "From 5.01 eV to 6.04 eV, ε₁ is negative for one polarisation and positive for another, and that is the widest of several such stretches. But to count as hyperbolic it has to be larger in size than ε₂ in both, and no such range is 0.05 eV wide. Within that stretch it comes nearest at 5.76 eV, where ε is 0.65 + 9.7i along a, 0.46 + 8.8i along b and −1.8 + 7.2i along c."]}, "run_times": {"this_property": ["r²SCAN single point with independent-particle optics (12 atoms, 240 k-points, 120-point k-mesh for the optics, 202 bands, k·p interpolation between the k-points): 2.7 min on 4 vCPUs (Intel Xeon)."]}}